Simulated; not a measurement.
{"formula": "La3Al11", "space_group": "Immm", "property": "surface energy and work function", "of": {"face": "(0 1 1)", "terminations": ["Al, with Al at 0.85 Å and La at 1.11 Å beneath it as cut", "Al, with Al at 0.13 Å and La at 0.26 Å beneath it as cut"]}, "method": {"name": "r²SCAN on a slab", "program": "dft", "known_error": "In our r²SCAN tests, work functions were 0.2 eV too low on average and up to 0.7 (37 faces of 16 crystals), and five elements' mean surface energies within 21% of measurement; compounds' are untested."}, "notes": ["The surface stress is rough: in our test on one face of a metal, it went from 0.8 to 1.9 N/m with the mesh and the thickness.", "The cut breaks 29.9 La–Al (3.24 to 3.69 Å) and 13.6 Al–Al (2.66 to 2.89 Å) bonds per nm², for the two new faces together.", "The slab's two sides differ, so its energy and stress are their means, and any pair of numbers is in the order of the terminations.", "The slab is bare and stoichiometric. A learned potential (PET-OMat) chose its cut and starting positions, from which r²SCAN relaxed it, with its middle held. A reconstruction may have been missed, and no other thickness was tried."], "values": {"mean_surface_energy_J_per_m2": 1.11, "work_function_eV": [3.94, 3.84], "mean_tensile_surface_stress_averaged_over_directions_N_per_m": 1.0, "outer_atoms_move_out_from_slab_middle_A": [{"Al": -0.41}, {"Al": -0.12}]}, "structure": {"cell": {"a": 4.435, "b": 10.064, "c": 13.168}, "sites": [["La", "2a", 0, 0, 0], ["La", "4i", 0, 0, 0.3166], ["Al", "2d", 0.5, 0, 0.5], ["Al", "4h", 0, 0.2165, 0.5], ["Al", "8l", 0, 0.2742, 0.1358], ["Al", "8l", 0, 0.3663, 0.3337]], "relaxed_in": "r²SCAN", "starting_structure": "a calculated one from the Materials Project", "slab": {"atoms": 28, "thickness_A": 16.0, "surface_cell": {"a": 4.43, "b": 8.58, "gamma": 75.0}}}, "ground_state": {"method": "r²SCAN", "program": "dft", "energy_above_hull_meV_per_atom": 0, "magnetic_order": "none"}, "notes_on_the_results": {"notes": ["Another cut of this face gives 1.05 J/m²."]}, "run_times": {"this_property": ["The learned potential PET-OMat, first guess at the structure, which DFT may not use (14 atoms): 11 s on 4 vCPUs (AMD EPYC).", "The learned potential PET-OMat, screening and relaxations of candidate slabs, 3 runs (at most 112 atoms): from 29 s (1 face) to 3.7 min (14 faces) on 16 vCPUs, summing to 5.1 min.", "r²SCAN relaxation in a fixed cell, 4 runs (cell with vacuum, 5 steps): from 51 s (28 atoms, 45 k-points) to 69 s (56 atoms, 25 k-points) on 16 vCPUs (AMD EPYC), summing to 3.9 min.", "r²SCAN single point, 8 runs: from 17 s (14 atoms, 900 k-points) to 69 s (56 atoms, 49 k-points, cell with vacuum) on 16 vCPUs (AMD EPYC), summing to 6.5 min.", "Together these used 4.2 vCPU-hours.", "These runs were for 4 cuts of its faces together."]}}